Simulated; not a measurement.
{"formula": "C12H16N6O20Zn", "space_group": "P-1", "property": "effective masses", "method": {"name": "r²SCAN+rVV10 without spin–orbit coupling or phonons, as the bare bands' conductivity masses, averaged over each edge's carriers at 300 K", "program": "The DFT code and BoltzTraP2 26.3.1"}, "notes": ["A carrier's mass is the harmonic mean over directions.", "The distance to the next band is the least at one k-point, among the states within 0.1 eV of the edge.", "A density-of-states mass gives the effective density of states at 300 K, and can lie under the conductivity mass where a band isn't parabolic.", "Values are capped at 50 mₑ. A heavier mass is only rough, and the interpolation's noise can make it far too light.", "Coordinates of k are in the reciprocal axes of the conventional cell.", "The remaining notes are on the crystal's structure and ground state.", "In a crystal of molecules, the gap in r²SCAN+rVV10 was typically 35 to 45% narrower than by G₀W₀ in our tests."], "values": {"electron_mass_mₑ": 7.3, "electron_masses_by_direction_mₑ": {"at 6° from a": 3.6, "at 6° from the normal to the ac plane": 7.8, "normal to the ab plane": "over 50"}, "electron_density_of_states_mass_mₑ": 6.4, "effective_density_of_conduction_states_at_300_K_per_cm3": 4.1e+20, "conduction_bottom_at": "zone-boundary point k = (0, 0, 0.5)", "distance_to_the_next_conduction_band_eV": 0.18, "hole_mass_mₑ": 4.7, "hole_masses_by_direction_mₑ": {"along c": 1.6, "at 11° from the normal to the bc plane": "over 50", "at 11° from b": "over 50"}, "hole_density_of_states_mass_mₑ": 9.1, "effective_density_of_valence_states_at_300_K_per_cm3": 6.9e+20, "valence_top_at": "near k = (0.33, −0.25, 0)", "distance_to_the_next_valence_band_eV": 0.35}, "structure": {"cell": {"a": 7.614, "b": 8.176, "c": 8.701, "alpha": 90.31, "beta": 81.14, "gamma": 73.45}, "sites": [["Zn", "1a", 0, 0, 0], ["C", "2i", 0.2866, 0.5116, 0.6501], ["C", "2i", 0.3162, 0.6645, 0.6026], ["C", "2i", 0.4003, 0.4132, 0.7438], ["C", "2i", 0.4235, 0.3826, 0.2637], ["C", "2i", 0.4449, 0.543, 0.2033], ["C", "2i", 0.4594, 0.7187, 0.6464], ["O", "2i", 0.0159, 0.9948, 0.7561], ["O", "2i", -0.0018, 0.7422, 0.0237], ["O", "2i", 0.0664, 0.7223, 0.4732], ["O", "2i", 0.1379, 0.4213, 0.1886], ["O", "2i", 0.2511, 0.8829, 0.4376], ["O", "2i", 0.2801, 0.9135, 0.9527], ["O", "2i", 0.295, 0.1648, 0.2325], ["O", "2i", 0.3026, 0.1825, 0.6868], ["O", "2i", 0.342, 0.6342, 0.1199], ["O", "2i", 0.4107, 0.1893, 0.9026], ["N", "2i", 0.2027, 0.7628, 0.4992], ["N", "2i", 0.277, 0.3181, 0.2257], ["N", "2i", 0.3692, 0.2515, 0.7794], ["H", "2i", 0.0267, 0.3173, 0.0642], ["H", "2i", 0.0892, 0.0695, 0.7163], ["H", "2i", 0.0935, -0.0268, 0.2951], ["H", "2i", 0.1088, 0.6701, 0.0595], ["H", "2i", 0.1764, 0.4692, 0.6137], ["H", "2i", 0.3447, 1.0011, 0.9424], ["H", "2i", 0.3381, 0.8269, 0.021], ["H", "2i", 0.4812, 0.8383, 0.6086]], "relaxed_in": "r²SCAN+rVV10", "starting_structure": "a measured one from the Crystallography Open Database"}, "ground_state": {"method": "r²SCAN+rVV10", "program": "dft", "energy_above_hull_meV_per_atom": 485, "magnetic_order": "none"}, "notes_on_the_results": {"notes": ["Electrons, whose edge lies at the zone-boundary point k = (0, 0, 0.5): 3.64 mₑ at 6° from a, 7.83 at 6° from the normal to the ac plane and 120 normal to the ab plane, with a harmonic mean of 7.30. Their density-of-states mass, with all bands and valleys, is 6.40 mₑ. At the edge's own wavevector, the next band lies 0.25 eV higher. Among the states within 0.1 eV of the edge, that vertical distance falls to about 0.18 eV.", "Holes, whose edge lies at a point near k = (0.33, −0.25, 0): 1.61 mₑ along c, 92 at 11° from the normal to the bc plane and 150 at 11° from b, with a harmonic mean of 4.68. Their density-of-states mass, with all bands and valleys, is 9.14 mₑ. At the edge's own wavevector, the next band lies 0.50 eV lower. Among the states within 0.1 eV of the edge, that vertical distance falls to about 0.35 eV.", "The remaining notes are on the crystal's structure and ground state.", "Its volume ends 8% smaller than in the measured structure from which it began. The calculation leaves out thermal and zero-point expansion."], "on_the_method": {"known_error": "We have no test on crystals of molecules or on bands as narrow as its electrons' and holes', whose masses depend strongly on the functional, and whose real carriers often hop as small polarons."}}, "run_times": {"this_property": ["r²SCAN+rVV10 single point with band energies, 5 runs (55 atoms, 3×3×3 k-mesh): from 8 s (bands at 1 k-point) to 50 s (bands at 320 k-points) on 16 vCPUs (AMD EPYC), summing to 2.7 min.", "BoltzTraP2, band interpolation and Boltzmann transport (55 atoms, 6 bands, 322 irreducible k-points): 3 s on 4 vCPUs (AMD EPYC).", "Together these used 44 vCPU-minutes."]}}